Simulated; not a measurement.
{"series": "Crystals of Ta with 1 ligand bound by 1 N, 1 ligand bound by 2 N, 1 ligand bound by 5 C", "what_changes": "the ligands, or the crystal's form", "about": "These values are gathered from the members' own records, and the series may have further members that aren't given here. A pair of members is compared in the methods that have both. The methods disagree on it if two put it in opposite orders, each by more than any stated margin, and it's otherwise too close to tell if one is within that margin. Signs are counted likewise. A percentage is null where the mean size is within the margin. Agreement between methods doesn't show that they're right.", "quantities": [{"quantity": "the static energy of sublimation, in kJ/mol", "methods_and_checks": ["Plane-wave PAW DFT in VASP 6.6.1, at 520 eV, without spin–orbit coupling. rev-vdW-DF2 relaxed the crystal, with its cell and in its starting symmetry unless a mode at Γ proved clearly unstable, and the free molecule. r²SCAN-D4, r²SCAN+rVV10 and, in all but the dearest crystals, PBE0-D4 are single points on those structures. The compound is taken to stay this crystal and to evaporate whole: melting, other crystal forms, the loss of a ligand and decomposition weren't calculated, so a value doesn't show that it can be sublimed. In a check against measurements, rev-vdW-DF2 met our marks for enthalpies and temperatures, but missed our mark for changes between like compounds. They're mostly halides, carbonyls, cyclopentadienyls and β-diketonates, with no amide or alkoxide. Some vibrations, single points and gases' shapes were redone after its first scores. On 69 measured crystals the enthalpy's mean error was 13% in rev-vdW-DF2, 13% in r²SCAN-D4, 19% in r²SCAN+rVV10 and 11% in PBE0-D4, with biases of +8%, +3%, +17% and +3%. Part of that is the measurements', as two of one compound differ by 13% on average, in the 39 that have several. In rev-vdW-DF2 the change between 92 like pairs was off by 14 kJ/mol (81% of its mean size), with the right sign in 40 of the 53 changes of 10 kJ/mol or more. On 29, the kelvins at which a measured pressure is reached were off by 8%, 12%, 8% and 12%, in that order of methods, and the pressures by a mean 1.0, 1.6, 1.0 and 1.7 powers of ten. For the 16 metal-organics, hypothetical packings included, log10 of the calculated pressure over the measured one averaged +1.2, +1.9, +0.1 and +2.4, and 9 M(acac)3's entropies of sublimation were 12 to 20% too high, which r²SCAN+rVV10's high enthalpies offset. Hypothetical packings were off by 24% in 25 enthalpies and 15% in 6 temperatures, in rev-vdW-DF2. The worst temperature, ZrBr4's, was off by -44%."], "members": [{"member": "Ta(C8H16N2)(C5Me5)(NHtBu) (C8H16N2 is C=C([N-]C(C)C)[N-]C(C)C; C5Me5 is Cc1c(C)c(C)[c-](C)c1C; NHtBu is CC(C)(C)[NH-]) in P2_1/c, COD 4067953", "rev-vdW-DF2": 132.8, "r²SCAN-D4": 116.6, "r²SCAN+rVV10": 139.9, "PBE0-D4": 107.8}, {"member": "Ta(iPr-amd)(C5Me5)(NtBu) (iPr-amd is CC(C)N=C(C)[N-]C(C)C; C5Me5 is Cc1c(C)c(C)[c-](C)c1C; NtBu is CC(C)(C)[N-2]) in P2_12_12_1, COD 4067950", "rev-vdW-DF2": 132.8, "r²SCAN-D4": 112.5, "r²SCAN+rVV10": 135.1, "PBE0-D4": 105.7}, {"member": "Ta(iPr-guan)(C5Me5)(NtBu) (iPr-guan is CC(C)N=C(N(C)C)[N-]C(C)C; C5Me5 is Cc1c(C)c(C)[c-](C)c1C; NtBu is CC(C)(C)[N-2]) in P2_1/c, COD 4067951", "rev-vdW-DF2": 136.7, "r²SCAN-D4": 117.1, "r²SCAN+rVV10": 141.6, "PBE0-D4": 108.7}], "agreement": {"margin": 2.0, "all methods": {"on_each_member's_sign": {"agree": 3, "disagree": 0}, "on_each_pair's_order": {"agree": 1, "disagree": 0, "too_close_to_tell": 2}}, "r²SCAN-D4 against rev-vdW-DF2": {"on_each_member's_sign": {"agree": 3, "disagree": 0}, "on_each_pair's_order": {"agree": 1, "disagree": 0, "too_close_to_tell": 2}, "mean_difference": -18.7, "mean_absolute_difference_as_percent_of_the_mean_size": 13.9, "mean_absolute_difference_in_changes_between_members_as_percent_of_their_mean_size": 105.1}, "r²SCAN+rVV10 against rev-vdW-DF2": {"on_each_member's_sign": {"agree": 3, "disagree": 0}, "on_each_pair's_order": {"agree": 1, "disagree": 0, "too_close_to_tell": 2}, "mean_difference": 4.77, "mean_absolute_difference_as_percent_of_the_mean_size": 3.6, "mean_absolute_difference_in_changes_between_members_as_percent_of_their_mean_size": 123.1}, "PBE0-D4 against rev-vdW-DF2": {"on_each_member's_sign": {"agree": 3, "disagree": 0}, "on_each_pair's_order": {"agree": 1, "disagree": 0, "too_close_to_tell": 2}, "mean_difference": -26.7, "mean_absolute_difference_as_percent_of_the_mean_size": 19.9, "mean_absolute_difference_in_changes_between_members_as_percent_of_their_mean_size": 76.9}}}]}